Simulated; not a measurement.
{"formula": "MnNiGe", "space_group": "Pnma", "property": "orbital make-up of the electronic states", "method": {"name": "r²SCAN, with Löwdin's projections of the states", "program": "our DFT code", "known_error": "In our tests on 61 crystals, our DFT code and VASP agreed within 0.05 eV on a centre and 1 point on a share nine times in ten, but another choice of orbitals often changes a share by 10 to 60% of itself, and typically moves a centre by 0.1 eV, or by 0.3 for an early metal's d and 0.7 for a metal's p."}, "notes": ["Our DFT code projects the states on free atoms' orbitals, made orthogonal by Löwdin's method, and our own script averages over energy, so counts and shares are approximate.", "A shell's centre is the mean energy of the middle 80% of its filled states, over all its element's atoms, and its marks are the means around their 10% and 90% points. Its count includes its share of the bonds, so a formally empty shell has one too.", "Energies are from the Fermi level, and states are counted down to −12 eV, or −17 for Ge 4s and Ge 4p. A shell may have gaps between its marks, so its centre is a mean and needn't be a level. Weight in a distant band can pull a mark far out, and the centre too.", "Densities of states are of both spins, and are converged to about 5%, except beside narrow peaks and in dips. Those at the Fermi level are averaged over about 0.1 eV, so beside a steep edge they take in its tail.", "The rest of the states lies in shells that aren't named, such as most elements' outer s, or in no orbital, as between the atoms. Most metals' empty p shells aren't projected on, so their neighbours' counts and shares take in part of that weight.", "The remaining notes are on the crystal's structure and ground state.", "A real form can lie above another if it is made at high pressure or temperature. DFT can also misrank two forms, as r²SCAN puts rutile above anatase, and hcp Co above bcc.", "r²SCAN can give a metal moments that are too large, or that the real one lacks, and can choose the wrong order.", "r²SCAN's large moments on Mn made several metals' volumes over 5% too large in our tests."], "caution": "The crystal's structure or ground state is in some doubt; see the notes after the results.", "values": {"filled_shells": {"Mn 3d": {"electrons_per_atom": 5.7, "centre_eV": -3.0, "lower_mark_eV": -4.8, "upper_mark_eV": -1.1}, "Ni 3d": {"electrons_per_atom": 8.9, "centre_eV": -2.34, "lower_mark_eV": -4.1, "upper_mark_eV": -1.1}, "Ge 4s": {"electrons_per_atom": 1.5, "centre_eV": -9.86, "lower_mark_eV": -11.4, "upper_mark_eV": -5.1}, "Ge 4p": {"electrons_per_atom": 3.4, "centre_eV": -4.17, "lower_mark_eV": -6.4, "upper_mark_eV": -1.1}}, "states_at_the_fermi_level_per_eV_per_atom": 0.45, "mean_states_per_eV_per_atom_in_ranges_from_the_fermi_level": {"−1.5 to 0 eV": 0.63, "−0.3 to 0 eV": 0.44, "0 to 0.3 eV": 0.4, "0 to 1.5 eV": 0.55}, "shares_at_the_fermi_level_percent": {"Mn 3d": 37, "Ni 3d": 31, "Ge 4p": 21, "Ge 4s": 3, "the rest": 7}, "states_at_the_fermi_level_per_eV_per_atom_of_its_element": {"Mn 3d": 0.5, "Ni 3d": 0.43, "Ge 4s": 0.036, "Ge 4p": 0.29}}, "structure": {"cell": {"a": 6.094, "b": 3.678, "c": 7.05}, "sites": [["Mn", "4c", 0.0305, 0.25, 0.1786], ["Ni", "4c", 0.1429, 0.25, 0.56], ["Ge", "4c", 0.2595, 0.25, 0.874]], "relaxed_in": "r²SCAN", "starting_structure": "a calculated one from the Materials Project"}, "ground_state": {"method": "r²SCAN", "program": "our DFT code", "energy_above_hull_meV_per_atom": 14, "magnetic_order": "ferromagnetic"}, "notes_on_the_results": {"notes": ["Within 1.5 eV of the Fermi level the density of states, per eV and atom and averaged over about 0.1 eV, is highest (1.18) at the lower end of that range. Within 1.5 eV of the Fermi level it is lowest (0.25) at +0.35 eV.", "The remaining notes are on the crystal's structure and ground state.", "The crystal lies 14 meV per atom above another structure of this formula, one from our own calculations in space group P-62m."]}, "run_times": {"this_property": ["Our DFT code, r²SCAN single point with density of states (12 atoms, 300 k-points, 1,980-point k-mesh for the density of states, spin-polarised): 66 s on 16 vCPUs (AMD EPYC)."]}}